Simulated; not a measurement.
{"fragment": "HCOO", "formula": "CHO2", "covered_by": "Me-amd*, 5 in the cell, or 3.1 a nm²", "abbreviations": {"Me-amd": "N,N'-dimethylacetamidinate, C4H9N2"}, "face": "Ru(0001)", "about": "Part of a network of reactions for the thermal atomic layer deposition of Ru on itself. The slab was cut from the crystal at rev-vdW-DF2's lattice (a = 2.711, c = 4.276 Å), and is 6.4 Å thick, with its lowest 50% of atoms held. In rev-vdW-DF2's tests of this slab with Cl, CO and an adatom, a finer k-mesh than the energies' moved an energy of adsorption by up to 0.01 eV (0.5%), a wider cell (where the site was the same) by 0.01 eV (0.6%), and more held layers by 0.07 eV (3.3%), where the percentages are of those energies' mean size.", "method": "Plane-wave PAW DFT in our DFT code. rev-vdW-DF2 made the structures and vibrations, from starts that learned potentials proposed, and r²SCAN+rVV10, optB88-vdW and RPBE are single points on those structures. optB88-vdW is close kin to rev-vdW-DF2, so their agreement shows little. RPBE has no dispersion, so it binds large fragments too weakly, to the slab and to each other. A star marks what is adsorbed. Energies are electronic, with no zero-point energy unless they say so. PET-MAD ran with D3 dispersion. The slab is Ru100, with its lowest 50 atoms held, in a cell of 1.59 nm² by 25 Å, with a dipole correction. Its k-mesh is 2×2 shifted for structures and 3×3 shifted for energies, which are extrapolated from a Gaussian smearing of 0.2 eV. Each energy had a search for lower electronic states. rev-vdW-DF2's also tested for a magnet, and the other methods have spin only where it found one. In a bond or a structure the slab's atoms are marked (s) and the layer's (l), and z is from the slab's highest atom under the layer alone. Atoms count as bonded within 1.22 times the sum of their covalent radii plus 0.1 Å, and hollows of different stacking aren't told apart. Wavenumbers are with the slab held still, so by the reduced mass the stretch of a bond to one of its atoms is too low, by up to about half where that atom is much the lighter. The layer is held still too, so the stretch of a heavy atom's bond to one of its light atoms can be several times too low. The layer's copies are spectators, and whatever the equation names is added to them. Every structure has that same count, which stay whole on the slab but are arranged anew, and its energy is taken against the layer alone, as its own search arranged it, which needn't be the lowest way. What is added can squeeze the spectators into the rest of a small cell, which can cost more than on a wide face at this coverage. Only a metal atom that is added, bare or in a complex, may bond to spectators, and not if one of its ligands is their like. Any other bond to one counts as another species, and so as another step. Whether such a layer would form, or last at a process's temperature, isn't tested here.", "the_layer_alone_in_rev-vdW-DF2": {"copies_by_their_bonds": {"N to 1 Ru (×2)": 3, "N to 1 Ru; N to 2 Ru": 2}}, "known_errors": ["Against 9 binding energies of H, O and small molecules on Ru, Rh and Ir, derived from measurements, the mean absolute error was 0.33 eV (29% of the mean size) in rev-vdW-DF2, 0.49 (43%) in r²SCAN+rVV10, 0.33 (29%) in optB88-vdW and 0.29 (25%) in RPBE. In rev-vdW-DF2, all of them were too strong. RPBE's error is mostly that of NH₃ and two alkanes, which it binds too weakly or not at all. In rev-vdW-DF2, 7 differences between them of over 0.2 eV (0.61 on average) were 25% off, and 100% had the right sign. So rev-vdW-DF2 missed our pass mark (0.2 eV and 25%, with differences under 50% off and 85% right in sign). Trends between faces are barely tested. No measured case had a halogen, a precursor or a large ligand, or was on Mo or a compound.", "That check is of clean faces. Among spectators only two values were checked, water's binding among O on Ru and CO's barrier to burning among O on Rh (with 0.44 of a layer, against the measured 0.5), and the mean absolute error was 0.18 eV (20% of the mean size) in rev-vdW-DF2, 0.33 (37%) in r²SCAN+rVV10, 0.18 (21%) in optB88-vdW and 0.27 (30%) in RPBE. These are too few for a pass.", "A lower arrangement may exist. A fragment that is no step's reactant has seldom had such a start.", "Of 161 random states and tops on covered faces, a search twice as long from another seed found one lower by over 0.1 eV for 29 (18%), by 1.12 eV at most, and only a higher one for 25. It found one for 1 of the 2 that had none.", "In 14 random cases with no spin in the narrower cells, VASP's r²SCAN+rVV10 gave the saddles' heights over their two ends within 0.008 eV of this program's on average (1.0% of their mean size), and 0.04 eV at worst."], "search": "The learned potential PET-MAD relaxed 73 starts, and then 32 changes to the lowest. Some were set aside, as a spectator broke up (1 start). Another learned potential relaxed the lowest again. DFT relaxed 4 of the proposed structures.", "reaction": "2 H2O(g) + CH4(g) → HCOO* + 3.5 H2(g)", "its_energy_eV": {"covered": {"rev-vdW-DF2": 0.97, "r²SCAN+rVV10": 0.91, "optB88-vdW": 0.9, "RPBE": 2.83, "range": "1.93 eV, 138% of their mean size (0.07 eV without RPBE)", "signs": "agree"}, "clean": {"rev-vdW-DF2": 0.67, "r²SCAN+rVV10": 0.73, "optB88-vdW": 0.54, "RPBE": 1.57}}, "rise_from_the_clean_face_eV": {"rev-vdW-DF2": 0.29, "r²SCAN+rVV10": 0.18, "optB88-vdW": 0.36, "RPBE": 1.26, "range": "1.08 eV, 207% of their mean size (0.18 eV without RPBE)", "signs": "agree"}, "in_rev-vdW-DF2": {"bonded": "O to 1 Ru (×2)", "bonded_on_the_clean_face": "O to 1 Ru (×2)", "bonds_to_the_slab_Å": {"O1–Ru(s)": [2.15], "O4–Ru(s)": [2.16]}, "own_bonds_Å": {"O1–C2": 1.26, "C2–H3": 1.11, "C2–O4": 1.26}, "bader_charge_e": -0.67, "bader_charges_e": {"O1": -1.14, "C2": 1.58, "H3": 0.01, "O4": -1.13}, "work_function_eV": {"the_layer_alone": 2.63, "with_it": 2.65}, "wavenumbers_cm-1": "143 170 204 274 314 339 743 944 1294 1334 1530 2844", "to_the_nearest_spectators_Å": ["O1–H(l) 2.58", "O4–C(l) 2.76", "O4–N(l) 2.84"], "structure_Å": "O1 0.00 0.00 2.08; C2 -0.68 0.91 2.63; H3 -0.77 0.85 3.74; O4 -1.29 1.87 2.07; Ru(s) 0.18 -0.08 -0.06; Ru(s) -1.18 2.24 -0.05; H(l) -1.91 -1.73 2.08; C(l) 0.86 3.48 2.72; N(l) -4.09 2.38 2.03"}, "notes": ["Some of the clean face's values are from a cell of another width."], "run_times": ["a search for a fragment's layers with the learned potential PET-MAD (220 atoms): 5,787 s on 16 vCPUs (AMD EPYC).", "anneals by molecular dynamics, and relaxations with a learned potential, and not DFT (175 atoms): 136 s on one shared H100.", "relaxations with a learned potential, and not DFT, 2 runs (175 to 179 atoms): 1 to 3 s each on one shared H100.", "rev-vdW-DF2 relaxation of a slab in our DFT code, 8 runs (175 to 179 atoms): 212 to 1,391 s each on 16 vCPUs (AMD EPYC, Intel Xeon).", "rev-vdW-DF2 single point on a slab in our DFT code, with a search for lower electronic states, 3 runs (175 to 179 atoms): 58 to 3,862 s each on 16 vCPUs (AMD EPYC, Intel Xeon).", "a search for a fragment's poses with the learned potential PET-MAD (104 atoms): 648 s on 16 vCPUs (AMD EPYC).", "a search for a fragment's poses among spectators with the learned potential PET-MAD (179 atoms): 1,101 s on 16 vCPUs (Intel Xeon).", "r²SCAN+rVV10 single point on a slab in our DFT code, with a search for lower electronic states, 2 runs (175 to 179 atoms): 311 to 1,253 s each on 16 vCPUs (AMD EPYC, Intel Xeon).", "optB88-vdW single point on a slab in our DFT code, with a search for lower electronic states, 2 runs (175 to 179 atoms): 117 to 182 s each on 16 vCPUs (AMD EPYC, Intel Xeon).", "RPBE single point on a slab in our DFT code, with a search for lower electronic states, 2 runs (175 to 179 atoms): 86 to 136 s each on 16 vCPUs (AMD EPYC, Intel Xeon).", "rev-vdW-DF2 force constants of an adsorbate by finite differences in our DFT code (179 atoms): 1,339 s on 16 vCPUs (Intel Xeon)."]}